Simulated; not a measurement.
{"formula": "K3CeU3S8", "space_group": "R-3m", "property": "Bader charges", "method": {"name": "r²SCAN+rVV10, with Bader's analysis of the density", "program": "our DFT code", "known_error": "In our tests on over 100 crystals, our DFT code's and VASP's mean charges of an element differed by 0.01 e in the median, and by about 0.3 e at most, in perchlorates, where our DFT code's match a calculation with all the electrons."}, "notes": ["A Bader charge is not an oxidation state: in a salt it's usually smaller, and in an alloy it also counts how the atoms share the space.", "Our own script averages the atoms' charges, and gives any maximum of the density on a bond between two like atoms of a non-metal or metalloid to those atoms.", "Electrons between the atoms, as in an electride, count as an atom's unless the density has a maximum there.", "The values leave out spin–orbit coupling.", "The remaining notes are on the crystal's structure and ground state.", "r²SCAN leaves the 4f electron of trivalent Ce at the Fermi level, which can make an insulator a metal. A partly filled 4f shell has several states in r²SCAN, and a calculation can end in one that is up to 0.1 eV per atom above the lowest.", "A partly filled 5f shell has several states in r²SCAN, and a calculation can end in one that is up to 0.1 eV per atom above the lowest, with another gap and another ranking of the magnetic orders.", "The ground state's moments on uranium are the spins alone, without the orbital moments that spin–orbit coupling brings. The real moments on uranium, and their order, may be quite different, or they may vanish.", "r²SCAN puts the filled 5f levels of uranium too high and the empty ones too low, which can close a gap, and then makes its magnetic order unreliable.", "r²SCAN+rVV10 can give a metal moments that are too large, or that the real one lacks, and can choose the wrong order."], "caution": "The crystal's structure or ground state is in some doubt; see the notes after the results.", "values": {"mean_charges_e": {"K": 0.82, "Ce": 1.84, "U": 2.0, "S": -1.29}, "mean_basin_volumes_Å3": {"K": 21.7, "Ce": 20.1, "U": 21.1, "S": 34.1}}, "structure": {"cell": {"a": 8.232, "c": 21.885}, "sites": [["K", "9d", 0.5, 0, 0.5], ["Ce", "3a", 0, 0, 0], ["U", "9e", 0.5, 0, 0], ["S", "6c", 0, 0, 0.2648], ["S", "18h", 0.1634, 0.8366, 0.5988]], "relaxed_in": "r²SCAN+rVV10", "starting_structure": "a calculated one from the Alexandria database"}, "ground_state": {"method": "r²SCAN+rVV10", "program": "our DFT code", "energy_above_hull_meV_per_atom": 35, "magnetic_order": "ferromagnetic", "kind_of_order_is_decided_in_this_method": false}, "notes_on_the_results": {"notes": ["The remaining notes are on the crystal's structure and ground state.", "The magnetic order is undecided, since an order that lay near or below parallel spins in rougher runs has no final run on this structure.", "A distortion to a lower symmetry strains the crystal by up to 0.2%, which is averaged out in the structure that is given."]}, "run_times": {"this_property": ["Our DFT code, r²SCAN+rVV10 single point with Bader charges (15 atoms, 6×6×6 k-mesh, spin-polarised): 29 min on 16 vCPUs (Intel Xeon)."]}}